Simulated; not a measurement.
{"series": "Single H atoms in oxygen vacancies in amorphous In–Ga–Mg oxide (In:Ga:Mg = 1:1:1)", "what_changes": "the site, named by the metals about the O that was taken out", "about": "These values are gathered from the members' own records, and the series may have further members that aren't given here. A pair of members is compared in the methods that have both. The methods disagree on it if two put it in opposite orders, each by more than any stated margin, and it's otherwise too close to tell if one is within that margin. Signs are counted likewise. A percentage is null where the mean size is within the margin. Agreement between methods doesn't show that they're right.", "quantities": [{"quantity": "the level (+1/−1) from the conduction edge, in eV", "methods_and_checks": ["Plane-wave PAW DFT, in periodic amorphous cells of 52 to 72 metal atoms that a learned potential quenched and r²SCAN relaxed. r²SCAN found the structures, and the hybrids are single points there. DD-PBE0 has 1/ε∞ of exact exchange, and HISS is a double range-separated hybrid. \"HSE06, relaxed\" is no single point, but has each structure converged again in HSE06. At each charge DFT relaxed starting structures about the site, and for a full shell that stayed there a learned potential proposed more. The lowest form at the site was taken, which needn't be the lowest in the cell. Where hops were searched, it then settled, step by step, into any lower minimum that it reaches with its electrons kept, either over less than 0.2 eV or, if that minimum is no hop away, by a way no higher than its lowest hop. Values are for the settled form unless they say otherwise. Only forms with the H on metal were searched, and a hydroxyl beside trapped electrons may lie lower, as one did by 1.1 eV in r²SCAN in a cell of amorphous SnO₂. Further electrons count as the defect's if a metal within 4.2 Å of the H has a good share of them, so their trap may be a new bond beside it. Some starts at −1 moved metals, an O or the H by 1 to 3 Å to make room for one, and how fast such a form arises is unknown. The learned potential followed up only the first round of those starts, and only where that gave a new or lower form. A formation energy has the Fermi level at the conduction edge, counts O from ½O₂ and H from ½H₂ at rest, and has Kumagai and Oba's correction for a charge's images. A level (q/q′) is the Fermi level at which those charges tie. Levels are counted from the same method's conduction edge in the perfect cell, with its atoms at rest, so a negative one is in the gap and a positive one in the band. A site that has no such form, as one that traps nothing, has no value. A random sample of defects was repeated, across some tens of amorphous oxides of In or Sn with various other cations. From each method's conduction edge, 136 levels lay on average 0.53 eV higher in r²SCAN than in the RPA with G₀W₀'s edge, and 0.38 higher in HSE06 (20 and 14% of G₀W₀'s gap). DD-PBE0's and HISS's differed from the RPA's by 2 and 4% of it (root mean squares), though their gaps are 19 and 23% wider. None of those was a one-electron level, or that of a hydroxyl's own search. Shallow forms may ionise in a larger cell. Nothing that this method gives for defects in this film has been checked against measurements. Against six measured amorphous oxides with Sn or Mg, HSE06's gaps were on average 31% too narrow, and HISS's and DD-PBE0's 12 and 15% off (root mean squares). What follows is of the same method in oxides of In, Ga and Zn alone. We found no measured thermodynamic level or formation energy of this defect in an amorphous film, so those and their trends with composition are unchecked. In crystalline ZnO, r²SCAN makes H on an O site a shallow donor, as is observed. Five of hydrogen's harmonic wavenumbers in crystalline ZnO and In₂O₃ were 5.3% from measured ones in r²SCAN (root mean square, with the stretches' anharmonicity taken out), which just misses our bar of 5%. This defect's two were 8% low and 5% high. HSE06's gap of amorphous InGaZnO₄ is 21% under measured ones, and DD-PBE0's and HISS's are 8 to 9% over."], "members": [{"member": "cell 1, site 110 (In3Ga)", "r²SCAN": 0.52, "HSE06": 0.43, "DD-PBE0": 0.0, "HISS": 0.26, "HSE06, relaxed": 0.37}, {"member": "cell 1, site 132 (In2Mg)", "r²SCAN": 0.32, "HSE06": 0.12, "DD-PBE0": -0.34, "HISS": -0.12, "HSE06, relaxed": 0.06}, {"member": "cell 2, site 125 (In3)", "r²SCAN": 0.33, "HSE06": 0.1, "DD-PBE0": -0.39, "HISS": -0.22, "HSE06, relaxed": 0.06}, {"member": "cell 2, site 153 (Ga2Mg)", "r²SCAN": 0.19, "HSE06": -0.04, "DD-PBE0": -0.54, "HISS": -0.44, "HSE06, relaxed": -0.05}, {"member": "cell 3, site 107 (InGaMg)", "note": "Its trapped form is shallow in r²SCAN.", "r²SCAN": 0.51, "HSE06": 0.27, "DD-PBE0": -0.2, "HISS": -0.02, "HSE06, relaxed": 0.22}, {"member": "cell 3, site 128 (In3Mg)", "r²SCAN": 0.63, "HSE06": 0.41, "DD-PBE0": -0.07, "HISS": 0.12, "HSE06, relaxed": 0.37}, {"member": "cell 4, site 106 (InGa2Mg)", "r²SCAN": 0.49, "HSE06": 0.28, "DD-PBE0": -0.21, "HISS": -0.11, "HSE06, relaxed": 0.23}, {"member": "cell 4, site 123 (In2GaMg)", "r²SCAN": 0.5, "HSE06": 0.32, "DD-PBE0": -0.14, "HISS": 0.09, "HSE06, relaxed": 0.27}, {"member": "cell 5, site 130 (In2GaMg)", "r²SCAN": 0.31, "HSE06": 0.11, "DD-PBE0": -0.37, "HISS": -0.2, "HSE06, relaxed": 0.07}, {"member": "cell 5, site 78 (In3Mg)", "r²SCAN": 0.66, "HSE06": 0.52, "DD-PBE0": 0.08, "HISS": 0.36, "HSE06, relaxed": 0.47}, {"member": "cell 6, site 140 (In2Mg)", "r²SCAN": 0.07, "HSE06": -0.12, "DD-PBE0": -0.6, "HISS": -0.42, "HSE06, relaxed": -0.15}, {"member": "cell 6, site 144 (InGa2Mg)", "note": "Its trapped form is shallow in r²SCAN.", "r²SCAN": 1.11, "HSE06": 0.96, "DD-PBE0": 0.52, "HISS": 0.76, "HSE06, relaxed": 0.93}], "agreement": {"margin": 0.05, "all methods": {"on_each_member's_sign": {"agree": 2, "disagree": 9, "too_close_to_tell": 1}, "on_each_pair's_order": {"agree": 52, "disagree": 1, "too_close_to_tell": 13}}, "HSE06 against r²SCAN": {"on_each_member's_sign": {"agree": 10, "disagree": 1, "too_close_to_tell": 1}, "on_each_pair's_order": {"agree": 55, "disagree": 0, "too_close_to_tell": 11}, "mean_difference": -0.19, "mean_absolute_difference_as_percent_of_the_mean_size": 40.4, "mean_absolute_difference_in_changes_between_members_as_percent_of_their_mean_size": 16.9}, "DD-PBE0 against r²SCAN": {"on_each_member's_sign": {"agree": 2, "disagree": 9, "too_close_to_tell": 1}, "on_each_pair's_order": {"agree": 55, "disagree": 1, "too_close_to_tell": 10}, "mean_difference": -0.658, "mean_absolute_difference_as_percent_of_the_mean_size": 140.1, "mean_absolute_difference_in_changes_between_members_as_percent_of_their_mean_size": 24.9}, "HISS against r²SCAN": {"on_each_member's_sign": {"agree": 5, "disagree": 6, "too_close_to_tell": 1}, "on_each_pair's_order": {"agree": 52, "disagree": 1, "too_close_to_tell": 13}, "mean_difference": -0.465, "mean_absolute_difference_as_percent_of_the_mean_size": 98.9, "mean_absolute_difference_in_changes_between_members_as_percent_of_their_mean_size": 46.2}, "HSE06, relaxed against r²SCAN": {"on_each_member's_sign": {"agree": 10, "disagree": 1, "too_close_to_tell": 1}, "on_each_pair's_order": {"agree": 55, "disagree": 0, "too_close_to_tell": 11}, "mean_difference": -0.233, "mean_absolute_difference_as_percent_of_the_mean_size": 49.5, "mean_absolute_difference_in_changes_between_members_as_percent_of_their_mean_size": 16.1}}}, {"quantity": "the level (+1/−1) from the conduction edge once each charge has made the most downhill of its lowest few hops, if any, in eV", "methods_and_checks": ["Plane-wave PAW DFT, in periodic amorphous cells of 52 to 72 metal atoms that a learned potential quenched and r²SCAN relaxed. r²SCAN found the structures, and the hybrids are single points there. DD-PBE0 has 1/ε∞ of exact exchange, and HISS is a double range-separated hybrid. \"HSE06, relaxed\" is no single point, but has each structure converged again in HSE06. At each charge DFT relaxed starting structures about the site, and for a full shell that stayed there a learned potential proposed more. The lowest form at the site was taken, which needn't be the lowest in the cell. Where hops were searched, it then settled, step by step, into any lower minimum that it reaches with its electrons kept, either over less than 0.2 eV or, if that minimum is no hop away, by a way no higher than its lowest hop. Values are for the settled form unless they say otherwise. Only forms with the H on metal were searched, and a hydroxyl beside trapped electrons may lie lower, as one did by 1.1 eV in r²SCAN in a cell of amorphous SnO₂. Further electrons count as the defect's if a metal within 4.2 Å of the H has a good share of them, so their trap may be a new bond beside it. Some starts at −1 moved metals, an O or the H by 1 to 3 Å to make room for one, and how fast such a form arises is unknown. The learned potential followed up only the first round of those starts, and only where that gave a new or lower form. A formation energy has the Fermi level at the conduction edge, counts O from ½O₂ and H from ½H₂ at rest, and has Kumagai and Oba's correction for a charge's images. A level (q/q′) is the Fermi level at which those charges tie. Levels are counted from the same method's conduction edge in the perfect cell, with its atoms at rest, so a negative one is in the gap and a positive one in the band. A site that has no such form, as one that traps nothing, has no value. A random sample of defects was repeated, across some tens of amorphous oxides of In or Sn with various other cations. From each method's conduction edge, 136 levels lay on average 0.53 eV higher in r²SCAN than in the RPA with G₀W₀'s edge, and 0.38 higher in HSE06 (20 and 14% of G₀W₀'s gap). DD-PBE0's and HISS's differed from the RPA's by 2 and 4% of it (root mean squares), though their gaps are 19 and 23% wider. None of those was a one-electron level, or that of a hydroxyl's own search. Shallow forms may ionise in a larger cell. Nothing that this method gives for defects in this film has been checked against measurements. Against six measured amorphous oxides with Sn or Mg, HSE06's gaps were on average 31% too narrow, and HISS's and DD-PBE0's 12 and 15% off (root mean squares). What follows is of the same method in oxides of In, Ga and Zn alone. We found no measured thermodynamic level or formation energy of this defect in an amorphous film, so those and their trends with composition are unchecked. In crystalline ZnO, r²SCAN makes H on an O site a shallow donor, as is observed. Five of hydrogen's harmonic wavenumbers in crystalline ZnO and In₂O₃ were 5.3% from measured ones in r²SCAN (root mean square, with the stretches' anharmonicity taken out), which just misses our bar of 5%. This defect's two were 8% low and 5% high. HSE06's gap of amorphous InGaZnO₄ is 21% under measured ones, and DD-PBE0's and HISS's are 8 to 9% over."], "members": [{"member": "cell 1, site 110 (In3Ga)", "r²SCAN": 0.8, "HSE06": 0.74, "DD-PBE0": 0.3, "HISS": 0.52, "HSE06, relaxed": 0.68}, {"member": "cell 1, site 132 (In2Mg)", "r²SCAN": 0.45, "HSE06": 0.3, "DD-PBE0": -0.17, "HISS": -0.01, "HSE06, relaxed": 0.25}, {"member": "cell 2, site 125 (In3)", "r²SCAN": 0.59, "HSE06": 0.39, "DD-PBE0": -0.11, "HISS": 0.0, "HSE06, relaxed": 0.35}, {"member": "cell 2, site 153 (Ga2Mg)", "r²SCAN": 0.19, "HSE06": -0.04, "DD-PBE0": -0.54, "HISS": -0.44, "HSE06, relaxed": -0.05}, {"member": "cell 3, site 107 (InGaMg)", "note": "Its trapped form is shallow in r²SCAN.", "r²SCAN": 0.51, "HSE06": 0.27, "DD-PBE0": -0.2, "HISS": -0.02, "HSE06, relaxed": 0.22}, {"member": "cell 3, site 128 (In3Mg)", "r²SCAN": 0.63, "HSE06": 0.41, "DD-PBE0": -0.07, "HISS": 0.12, "HSE06, relaxed": 0.37}, {"member": "cell 4, site 106 (InGa2Mg)", "r²SCAN": 0.74, "HSE06": 0.58, "DD-PBE0": 0.1, "HISS": 0.24, "HSE06, relaxed": 0.52}, {"member": "cell 4, site 123 (In2GaMg)", "r²SCAN": 0.5, "HSE06": 0.32, "DD-PBE0": -0.14, "HISS": 0.09, "HSE06, relaxed": 0.27}, {"member": "cell 5, site 130 (In2GaMg)", "r²SCAN": 0.31, "HSE06": 0.11, "DD-PBE0": -0.37, "HISS": -0.2, "HSE06, relaxed": 0.07}, {"member": "cell 5, site 78 (In3Mg)", "r²SCAN": 0.71, "HSE06": 0.59, "DD-PBE0": 0.12, "HISS": 0.31, "HSE06, relaxed": 0.56}, {"member": "cell 6, site 140 (In2Mg)", "r²SCAN": 0.46, "HSE06": 0.3, "DD-PBE0": -0.19, "HISS": -0.05, "HSE06, relaxed": 0.27}, {"member": "cell 6, site 144 (InGa2Mg)", "note": "Its trapped form is shallow in r²SCAN.", "r²SCAN": 1.11, "HSE06": 0.96, "DD-PBE0": 0.52, "HISS": 0.76, "HSE06, relaxed": 0.93}], "agreement": {"margin": 0.05, "all methods": {"on_each_member's_sign": {"agree": 4, "disagree": 8}, "on_each_pair's_order": {"agree": 53, "disagree": 1, "too_close_to_tell": 12}}, "HSE06 against r²SCAN": {"on_each_member's_sign": {"agree": 11, "disagree": 0, "too_close_to_tell": 1}, "on_each_pair's_order": {"agree": 58, "disagree": 0, "too_close_to_tell": 8}, "mean_difference": -0.173, "mean_absolute_difference_as_percent_of_the_mean_size": 29.6, "mean_absolute_difference_in_changes_between_members_as_percent_of_their_mean_size": 21.1}, "DD-PBE0 against r²SCAN": {"on_each_member's_sign": {"agree": 4, "disagree": 8}, "on_each_pair's_order": {"agree": 57, "disagree": 0, "too_close_to_tell": 9}, "mean_difference": -0.646, "mean_absolute_difference_as_percent_of_the_mean_size": 110.7, "mean_absolute_difference_in_changes_between_members_as_percent_of_their_mean_size": 26.9}, "HISS against r²SCAN": {"on_each_member's_sign": {"agree": 6, "disagree": 2, "too_close_to_tell": 4}, "on_each_pair's_order": {"agree": 53, "disagree": 1, "too_close_to_tell": 12}, "mean_difference": -0.473, "mean_absolute_difference_as_percent_of_the_mean_size": 81.1, "mean_absolute_difference_in_changes_between_members_as_percent_of_their_mean_size": 41.5}, "HSE06, relaxed against r²SCAN": {"on_each_member's_sign": {"agree": 11, "disagree": 0, "too_close_to_tell": 1}, "on_each_pair's_order": {"agree": 58, "disagree": 0, "too_close_to_tell": 8}, "mean_difference": -0.213, "mean_absolute_difference_as_percent_of_the_mean_size": 36.6, "mean_absolute_difference_in_changes_between_members_as_percent_of_their_mean_size": 20.0}}}, {"quantity": "the formation energy at charge +1, in eV", "methods_and_checks": ["Plane-wave PAW DFT, in periodic amorphous cells of 52 to 72 metal atoms that a learned potential quenched and r²SCAN relaxed. r²SCAN found the structures, and the hybrids are single points there. DD-PBE0 has 1/ε∞ of exact exchange, and HISS is a double range-separated hybrid. \"HSE06, relaxed\" is no single point, but has each structure converged again in HSE06. At each charge DFT relaxed starting structures about the site, and for a full shell that stayed there a learned potential proposed more. The lowest form at the site was taken, which needn't be the lowest in the cell. Where hops were searched, it then settled, step by step, into any lower minimum that it reaches with its electrons kept, either over less than 0.2 eV or, if that minimum is no hop away, by a way no higher than its lowest hop. Values are for the settled form unless they say otherwise. Only forms with the H on metal were searched, and a hydroxyl beside trapped electrons may lie lower, as one did by 1.1 eV in r²SCAN in a cell of amorphous SnO₂. Further electrons count as the defect's if a metal within 4.2 Å of the H has a good share of them, so their trap may be a new bond beside it. Some starts at −1 moved metals, an O or the H by 1 to 3 Å to make room for one, and how fast such a form arises is unknown. The learned potential followed up only the first round of those starts, and only where that gave a new or lower form. A formation energy has the Fermi level at the conduction edge, counts O from ½O₂ and H from ½H₂ at rest, and has Kumagai and Oba's correction for a charge's images. A level (q/q′) is the Fermi level at which those charges tie. Levels are counted from the same method's conduction edge in the perfect cell, with its atoms at rest, so a negative one is in the gap and a positive one in the band. A site that has no such form, as one that traps nothing, has no value. A random sample of defects was repeated, across some tens of amorphous oxides of In or Sn with various other cations. From each method's conduction edge, 136 levels lay on average 0.53 eV higher in r²SCAN than in the RPA with G₀W₀'s edge, and 0.38 higher in HSE06 (20 and 14% of G₀W₀'s gap). DD-PBE0's and HISS's differed from the RPA's by 2 and 4% of it (root mean squares), though their gaps are 19 and 23% wider. None of those was a one-electron level, or that of a hydroxyl's own search. Shallow forms may ionise in a larger cell. Nothing that this method gives for defects in this film has been checked against measurements. Against six measured amorphous oxides with Sn or Mg, HSE06's gaps were on average 31% too narrow, and HISS's and DD-PBE0's 12 and 15% off (root mean squares). What follows is of the same method in oxides of In, Ga and Zn alone. We found no measured thermodynamic level or formation energy of this defect in an amorphous film, so those and their trends with composition are unchecked. In crystalline ZnO, r²SCAN makes H on an O site a shallow donor, as is observed. Five of hydrogen's harmonic wavenumbers in crystalline ZnO and In₂O₃ were 5.3% from measured ones in r²SCAN (root mean square, with the stretches' anharmonicity taken out), which just misses our bar of 5%. This defect's two were 8% low and 5% high. HSE06's gap of amorphous InGaZnO₄ is 21% under measured ones, and DD-PBE0's and HISS's are 8 to 9% over."], "members": [{"member": "cell 1, site 110 (In3Ga)", "r²SCAN": 3.17, "HSE06": 2.94, "DD-PBE0": 3.38, "HISS": 3.28, "HSE06, relaxed": 2.99}, {"member": "cell 1, site 132 (In2Mg)", "r²SCAN": 3.56, "HSE06": 3.52, "DD-PBE0": 3.99, "HISS": 4.0, "HSE06, relaxed": 3.57}, {"member": "cell 2, site 125 (In3)", "r²SCAN": 3.7, "HSE06": 3.68, "DD-PBE0": 4.21, "HISS": 4.29, "HSE06, relaxed": 3.71}, {"member": "cell 2, site 153 (Ga2Mg)", "r²SCAN": 4.25, "HSE06": 4.36, "DD-PBE0": 4.91, "HISS": 5.02, "HSE06, relaxed": 4.33}, {"member": "cell 3, site 107 (InGaMg)", "r²SCAN": 3.4, "HSE06": 3.51, "DD-PBE0": 4.05, "HISS": 4.18, "HSE06, relaxed": 3.56}, {"member": "cell 3, site 128 (In3Mg)", "r²SCAN": 3.4, "HSE06": 3.4, "DD-PBE0": 3.93, "HISS": 4.01, "HSE06, relaxed": 3.45}, {"member": "cell 4, site 106 (InGa2Mg)", "r²SCAN": 4.12, "HSE06": 4.21, "DD-PBE0": 4.79, "HISS": 5.03, "HSE06, relaxed": 4.26}, {"member": "cell 4, site 123 (In2GaMg)", "r²SCAN": 3.59, "HSE06": 3.57, "DD-PBE0": 4.07, "HISS": 4.08, "HSE06, relaxed": 3.62}, {"member": "cell 5, site 130 (In2GaMg)", "r²SCAN": 3.31, "HSE06": 3.24, "DD-PBE0": 3.76, "HISS": 3.8, "HSE06, relaxed": 3.28}, {"member": "cell 5, site 78 (In3Mg)", "r²SCAN": 4.02, "HSE06": 3.99, "DD-PBE0": 4.53, "HISS": 4.61, "HSE06, relaxed": 4.03}, {"member": "cell 6, site 140 (In2Mg)", "r²SCAN": 3.67, "HSE06": 3.65, "DD-PBE0": 4.14, "HISS": 4.16, "HSE06, relaxed": 3.68}, {"member": "cell 6, site 144 (InGa2Mg)", "r²SCAN": 3.42, "HSE06": 3.33, "DD-PBE0": 3.8, "HISS": 3.74, "HSE06, relaxed": 3.36}], "agreement": {"margin": 0.05, "all methods": {"on_each_member's_sign": {"agree": 12, "disagree": 0}, "on_each_pair's_order": {"agree": 55, "disagree": 3, "too_close_to_tell": 8}}, "HSE06 against r²SCAN": {"on_each_member's_sign": {"agree": 12, "disagree": 0}, "on_each_pair's_order": {"agree": 60, "disagree": 0, "too_close_to_tell": 6}, "mean_difference": -0.0175, "mean_absolute_difference_as_percent_of_the_mean_size": 1.9, "mean_absolute_difference_in_changes_between_members_as_percent_of_their_mean_size": 26.7}, "DD-PBE0 against r²SCAN": {"on_each_member's_sign": {"agree": 12, "disagree": 0}, "on_each_pair's_order": {"agree": 58, "disagree": 1, "too_close_to_tell": 7}, "mean_difference": 0.496, "mean_absolute_difference_as_percent_of_the_mean_size": 13.6, "mean_absolute_difference_in_changes_between_members_as_percent_of_their_mean_size": 37.5}, "HISS against r²SCAN": {"on_each_member's_sign": {"agree": 12, "disagree": 0}, "on_each_pair's_order": {"agree": 55, "disagree": 3, "too_close_to_tell": 8}, "mean_difference": 0.549, "mean_absolute_difference_as_percent_of_the_mean_size": 15.1, "mean_absolute_difference_in_changes_between_members_as_percent_of_their_mean_size": 63.0}, "HSE06, relaxed against r²SCAN": {"on_each_member's_sign": {"agree": 12, "disagree": 0}, "on_each_pair's_order": {"agree": 60, "disagree": 0, "too_close_to_tell": 6}, "mean_difference": 0.0192, "mean_absolute_difference_as_percent_of_the_mean_size": 1.8, "mean_absolute_difference_in_changes_between_members_as_percent_of_their_mean_size": 25.5}}}, {"quantity": "the formation energy at charge −1, in eV", "methods_and_checks": ["Plane-wave PAW DFT, in periodic amorphous cells of 52 to 72 metal atoms that a learned potential quenched and r²SCAN relaxed. r²SCAN found the structures, and the hybrids are single points there. DD-PBE0 has 1/ε∞ of exact exchange, and HISS is a double range-separated hybrid. \"HSE06, relaxed\" is no single point, but has each structure converged again in HSE06. At each charge DFT relaxed starting structures about the site, and for a full shell that stayed there a learned potential proposed more. The lowest form at the site was taken, which needn't be the lowest in the cell. Where hops were searched, it then settled, step by step, into any lower minimum that it reaches with its electrons kept, either over less than 0.2 eV or, if that minimum is no hop away, by a way no higher than its lowest hop. Values are for the settled form unless they say otherwise. Only forms with the H on metal were searched, and a hydroxyl beside trapped electrons may lie lower, as one did by 1.1 eV in r²SCAN in a cell of amorphous SnO₂. Further electrons count as the defect's if a metal within 4.2 Å of the H has a good share of them, so their trap may be a new bond beside it. Some starts at −1 moved metals, an O or the H by 1 to 3 Å to make room for one, and how fast such a form arises is unknown. The learned potential followed up only the first round of those starts, and only where that gave a new or lower form. A formation energy has the Fermi level at the conduction edge, counts O from ½O₂ and H from ½H₂ at rest, and has Kumagai and Oba's correction for a charge's images. A level (q/q′) is the Fermi level at which those charges tie. Levels are counted from the same method's conduction edge in the perfect cell, with its atoms at rest, so a negative one is in the gap and a positive one in the band. A site that has no such form, as one that traps nothing, has no value. A random sample of defects was repeated, across some tens of amorphous oxides of In or Sn with various other cations. From each method's conduction edge, 136 levels lay on average 0.53 eV higher in r²SCAN than in the RPA with G₀W₀'s edge, and 0.38 higher in HSE06 (20 and 14% of G₀W₀'s gap). DD-PBE0's and HISS's differed from the RPA's by 2 and 4% of it (root mean squares), though their gaps are 19 and 23% wider. None of those was a one-electron level, or that of a hydroxyl's own search. Shallow forms may ionise in a larger cell. Nothing that this method gives for defects in this film has been checked against measurements. Against six measured amorphous oxides with Sn or Mg, HSE06's gaps were on average 31% too narrow, and HISS's and DD-PBE0's 12 and 15% off (root mean squares). What follows is of the same method in oxides of In, Ga and Zn alone. We found no measured thermodynamic level or formation energy of this defect in an amorphous film, so those and their trends with composition are unchecked. In crystalline ZnO, r²SCAN makes H on an O site a shallow donor, as is observed. Five of hydrogen's harmonic wavenumbers in crystalline ZnO and In₂O₃ were 5.3% from measured ones in r²SCAN (root mean square, with the stretches' anharmonicity taken out), which just misses our bar of 5%. This defect's two were 8% low and 5% high. HSE06's gap of amorphous InGaZnO₄ is 21% under measured ones, and DD-PBE0's and HISS's are 8 to 9% over."], "members": [{"member": "cell 1, site 110 (In3Ga)", "r²SCAN": 4.21, "HSE06": 3.79, "DD-PBE0": 3.37, "HISS": 3.81, "HSE06, relaxed": 3.72}, {"member": "cell 1, site 132 (In2Mg)", "r²SCAN": 4.2, "HSE06": 3.75, "DD-PBE0": 3.32, "HISS": 3.76, "HSE06, relaxed": 3.7}, {"member": "cell 2, site 125 (In3)", "r²SCAN": 4.37, "HSE06": 3.88, "DD-PBE0": 3.44, "HISS": 3.84, "HSE06, relaxed": 3.84}, {"member": "cell 2, site 153 (Ga2Mg)", "r²SCAN": 4.63, "HSE06": 4.28, "DD-PBE0": 3.83, "HISS": 4.14, "HSE06, relaxed": 4.24}, {"member": "cell 3, site 107 (InGaMg)", "note": "Its trapped form is shallow in r²SCAN.", "r²SCAN": 4.42, "HSE06": 4.06, "DD-PBE0": 3.66, "HISS": 4.14, "HSE06, relaxed": 3.99}, {"member": "cell 3, site 128 (In3Mg)", "r²SCAN": 4.66, "HSE06": 4.22, "DD-PBE0": 3.79, "HISS": 4.25, "HSE06, relaxed": 4.19}, {"member": "cell 4, site 106 (InGa2Mg)", "r²SCAN": 5.09, "HSE06": 4.77, "DD-PBE0": 4.37, "HISS": 4.8, "HSE06, relaxed": 4.72}, {"member": "cell 4, site 123 (In2GaMg)", "r²SCAN": 4.59, "HSE06": 4.21, "DD-PBE0": 3.8, "HISS": 4.27, "HSE06, relaxed": 4.16}, {"member": "cell 5, site 130 (In2GaMg)", "r²SCAN": 3.92, "HSE06": 3.47, "DD-PBE0": 3.02, "HISS": 3.39, "HSE06, relaxed": 3.41}, {"member": "cell 5, site 78 (In3Mg)", "r²SCAN": 5.34, "HSE06": 5.02, "DD-PBE0": 4.68, "HISS": 5.32, "HSE06, relaxed": 4.98}, {"member": "cell 6, site 140 (In2Mg)", "r²SCAN": 3.81, "HSE06": 3.41, "DD-PBE0": 2.94, "HISS": 3.31, "HSE06, relaxed": 3.38}, {"member": "cell 6, site 144 (InGa2Mg)", "note": "Its trapped form is shallow in r²SCAN.", "r²SCAN": 5.63, "HSE06": 5.26, "DD-PBE0": 4.85, "HISS": 5.26, "HSE06, relaxed": 5.22}], "agreement": {"margin": 0.05, "all methods": {"on_each_member's_sign": {"agree": 12, "disagree": 0}, "on_each_pair's_order": {"agree": 57, "disagree": 3, "too_close_to_tell": 6}}, "HSE06 against r²SCAN": {"on_each_member's_sign": {"agree": 12, "disagree": 0}, "on_each_pair's_order": {"agree": 61, "disagree": 0, "too_close_to_tell": 5}, "mean_difference": -0.396, "mean_absolute_difference_as_percent_of_the_mean_size": 8.7, "mean_absolute_difference_in_changes_between_members_as_percent_of_their_mean_size": 10.2}, "DD-PBE0 against r²SCAN": {"on_each_member's_sign": {"agree": 12, "disagree": 0}, "on_each_pair's_order": {"agree": 61, "disagree": 0, "too_close_to_tell": 5}, "mean_difference": -0.817, "mean_absolute_difference_as_percent_of_the_mean_size": 17.9, "mean_absolute_difference_in_changes_between_members_as_percent_of_their_mean_size": 14.6}, "HISS against r²SCAN": {"on_each_member's_sign": {"agree": 12, "disagree": 0}, "on_each_pair's_order": {"agree": 58, "disagree": 1, "too_close_to_tell": 7}, "mean_difference": -0.382, "mean_absolute_difference_as_percent_of_the_mean_size": 8.3, "mean_absolute_difference_in_changes_between_members_as_percent_of_their_mean_size": 24.6}, "HSE06, relaxed against r²SCAN": {"on_each_member's_sign": {"agree": 12, "disagree": 0}, "on_each_pair's_order": {"agree": 60, "disagree": 0, "too_close_to_tell": 6}, "mean_difference": -0.443, "mean_absolute_difference_as_percent_of_the_mean_size": 9.7, "mean_absolute_difference_in_changes_between_members_as_percent_of_their_mean_size": 10.5}}}, {"quantity": "the barrier of the lowest hop found at charge +1 (from H on metal to a hydroxyl), in eV", "methods_and_checks": ["Plane-wave PAW DFT, in periodic amorphous cells of 52 to 72 metal atoms that a learned potential quenched and r²SCAN relaxed. r²SCAN found the structures, and the hybrids are single points there. DD-PBE0 has 1/ε∞ of exact exchange, and HISS is a double range-separated hybrid. \"HSE06, relaxed\" is no single point, but has each structure converged again in HSE06. At each charge DFT relaxed starting structures about the site, and for a full shell that stayed there a learned potential proposed more. The lowest form at the site was taken, which needn't be the lowest in the cell. Where hops were searched, it then settled, step by step, into any lower minimum that it reaches with its electrons kept, either over less than 0.2 eV or, if that minimum is no hop away, by a way no higher than its lowest hop. Values are for the settled form unless they say otherwise. Only forms with the H on metal were searched, and a hydroxyl beside trapped electrons may lie lower, as one did by 1.1 eV in r²SCAN in a cell of amorphous SnO₂. Further electrons count as the defect's if a metal within 4.2 Å of the H has a good share of them, so their trap may be a new bond beside it. Some starts at −1 moved metals, an O or the H by 1 to 3 Å to make room for one, and how fast such a form arises is unknown. The learned potential followed up only the first round of those starts, and only where that gave a new or lower form. A hop moves an O or H by over 1.5 Å to another site, or changes what an H is bonded to. It keeps any trapped electrons at every minimum and saddle on its way, and in r²SCAN has a barrier back of at least 0.15 eV. Its barrier is r²SCAN's highest saddle over the start, with no zero-point energy or correction for images. Where it has several, those within 0.1 eV of that one were tested too, and some lower ones, as where its prefactor is large. Its rate adds the waiting time over any of them that lengthens the wait by a quarter or more in some method. An untested one may still be the slowest. A rate is along that one way, and counts no time in any minimum but the start. A hop's end may fall further. A single hop may be undone, so these aren't the activation energies of diffusion. A hop is a site's lowest of its sort in r²SCAN, even where the defect would sooner ionise. A site has no value where none of that sort was converged, and may have none where its search suggests a lower one, so those that have one needn't be typical. Nor has it one in a method in which the hop is shallow, with a filled level at its start or a counted saddle over the conduction edge or within 0.3 eV of it. A random sample of defects was repeated, across some tens of amorphous oxides of In or Sn with various other cations. Against the RPA at the same structures, 227 barriers differed by 14% of their mean in r²SCAN, 8% in HSE06, 7% in DD-PBE0 and 18% in HISS (root mean squares). On average r²SCAN's were 7% lower, and HISS's 7% higher. The following tests are of the same methods in amorphous In–Ga–Zn oxides, and not in this film. Converged again in cells eight times as large, in r²SCAN at the lower cutoff, 61 barriers moved by 0.10 eV (root mean square; 12% of their mean), and most where the defect rearranges the film widely. Nine more had saddles whose filled level lay over r²SCAN's conduction edge or within 0.3 eV of it, and at least four of those ionised. Even with their electrons kept at the defect, the nine fell by 25% on average (17% in HSE06 at those structures), and two by over 75%. Nothing that this method gives for defects in this film has been checked against measurements. Against six measured amorphous oxides with Sn or Mg, HSE06's gaps were on average 31% too narrow, and HISS's and DD-PBE0's 12 and 15% off (root mean squares). What follows is of the same method in oxides of In, Ga and Zn alone. We found no measured barrier or rate that is known to be this defect's, so these values are unchecked. Models of films' anneals and transistors' drift that were built on like calculations have missed their tests against measurements."], "members": [{"member": "cell 1, site 110 (In3Ga)", "r²SCAN": 1.2, "HSE06": 1.24, "DD-PBE0": 1.31, "HISS": 1.52, "HSE06, relaxed": 1.24}, {"member": "cell 1, site 132 (In2Mg)", "r²SCAN": 1.1, "HSE06": 1.17, "DD-PBE0": 1.26, "HISS": 1.43, "HSE06, relaxed": 1.16}, {"member": "cell 2, site 125 (In3)", "r²SCAN": 0.95, "HSE06": 0.93, "DD-PBE0": 0.99, "HISS": 1.13, "HSE06, relaxed": 0.93}, {"member": "cell 2, site 153 (Ga2Mg)", "r²SCAN": 1.2, "HSE06": 1.34, "DD-PBE0": 1.41, "HISS": 1.6, "HSE06, relaxed": 1.36}, {"member": "cell 3, site 107 (InGaMg)", "r²SCAN": 0.68, "HSE06": 0.66, "DD-PBE0": 0.68, "HISS": 0.74, "HSE06, relaxed": 0.67}, {"member": "cell 3, site 128 (In3Mg)", "r²SCAN": 0.78, "HSE06": 0.75, "DD-PBE0": 0.78, "HISS": 0.82, "HSE06, relaxed": 0.75}, {"member": "cell 4, site 106 (InGa2Mg)", "r²SCAN": 0.94, "HSE06": 1.0, "DD-PBE0": 1.02, "HISS": 1.01, "HSE06, relaxed": 1.01}, {"member": "cell 4, site 123 (In2GaMg)", "r²SCAN": 0.81, "HSE06": 0.84, "DD-PBE0": 0.9, "HISS": 1.03, "HSE06, relaxed": 0.84}, {"member": "cell 5, site 130 (In2GaMg)", "r²SCAN": 1.25, "HSE06": 1.38, "DD-PBE0": 1.48, "HISS": 1.66, "HSE06, relaxed": 1.38}, {"member": "cell 5, site 78 (In3Mg)", "r²SCAN": 1.43, "HSE06": 1.51, "DD-PBE0": 1.59, "HISS": 1.83, "HSE06, relaxed": 1.5}, {"member": "cell 6, site 140 (In2Mg)", "r²SCAN": 1.04, "HSE06": 1.07, "DD-PBE0": 1.12, "HISS": 1.25, "HSE06, relaxed": 1.07}, {"member": "cell 6, site 144 (InGa2Mg)", "r²SCAN": 1.51, "HSE06": 1.5, "DD-PBE0": 1.56, "HISS": 1.68, "HSE06, relaxed": 1.49}], "agreement": {"margin": 0.05, "all methods": {"on_each_member's_sign": {"agree": 12, "disagree": 0}, "on_each_pair's_order": {"agree": 57, "disagree": 2, "too_close_to_tell": 7}}, "HSE06 against r²SCAN": {"on_each_member's_sign": {"agree": 12, "disagree": 0}, "on_each_pair's_order": {"agree": 60, "disagree": 0, "too_close_to_tell": 6}, "mean_difference": 0.0417, "mean_absolute_difference_as_percent_of_the_mean_size": 5.1, "mean_absolute_difference_in_changes_between_members_as_percent_of_their_mean_size": 21.9}, "DD-PBE0 against r²SCAN": {"on_each_member's_sign": {"agree": 12, "disagree": 0}, "on_each_pair's_order": {"agree": 59, "disagree": 0, "too_close_to_tell": 7}, "mean_difference": 0.101, "mean_absolute_difference_as_percent_of_the_mean_size": 9.4, "mean_absolute_difference_in_changes_between_members_as_percent_of_their_mean_size": 29.3}, "HISS against r²SCAN": {"on_each_member's_sign": {"agree": 12, "disagree": 0}, "on_each_pair's_order": {"agree": 58, "disagree": 1, "too_close_to_tell": 7}, "mean_difference": 0.234, "mean_absolute_difference_as_percent_of_the_mean_size": 21.8, "mean_absolute_difference_in_changes_between_members_as_percent_of_their_mean_size": 52.9}, "HSE06, relaxed against r²SCAN": {"on_each_member's_sign": {"agree": 12, "disagree": 0}, "on_each_pair's_order": {"agree": 60, "disagree": 0, "too_close_to_tell": 6}, "mean_difference": 0.0425, "mean_absolute_difference_as_percent_of_the_mean_size": 5.2, "mean_absolute_difference_in_changes_between_members_as_percent_of_their_mean_size": 22.7}}}, {"quantity": "the barrier of the lowest hop found at charge +1 (H moves among the metals), in eV", "methods_and_checks": ["Plane-wave PAW DFT, in periodic amorphous cells of 52 to 72 metal atoms that a learned potential quenched and r²SCAN relaxed. r²SCAN found the structures, and the hybrids are single points there. DD-PBE0 has 1/ε∞ of exact exchange, and HISS is a double range-separated hybrid. \"HSE06, relaxed\" is no single point, but has each structure converged again in HSE06. At each charge DFT relaxed starting structures about the site, and for a full shell that stayed there a learned potential proposed more. The lowest form at the site was taken, which needn't be the lowest in the cell. Where hops were searched, it then settled, step by step, into any lower minimum that it reaches with its electrons kept, either over less than 0.2 eV or, if that minimum is no hop away, by a way no higher than its lowest hop. Values are for the settled form unless they say otherwise. Only forms with the H on metal were searched, and a hydroxyl beside trapped electrons may lie lower, as one did by 1.1 eV in r²SCAN in a cell of amorphous SnO₂. Further electrons count as the defect's if a metal within 4.2 Å of the H has a good share of them, so their trap may be a new bond beside it. Some starts at −1 moved metals, an O or the H by 1 to 3 Å to make room for one, and how fast such a form arises is unknown. The learned potential followed up only the first round of those starts, and only where that gave a new or lower form. A hop moves an O or H by over 1.5 Å to another site, or changes what an H is bonded to. It keeps any trapped electrons at every minimum and saddle on its way, and in r²SCAN has a barrier back of at least 0.15 eV. Its barrier is r²SCAN's highest saddle over the start, with no zero-point energy or correction for images. Where it has several, those within 0.1 eV of that one were tested too, and some lower ones, as where its prefactor is large. Its rate adds the waiting time over any of them that lengthens the wait by a quarter or more in some method. An untested one may still be the slowest. A rate is along that one way, and counts no time in any minimum but the start. A hop's end may fall further. A single hop may be undone, so these aren't the activation energies of diffusion. A hop is a site's lowest of its sort in r²SCAN, even where the defect would sooner ionise. A site has no value where none of that sort was converged, and may have none where its search suggests a lower one, so those that have one needn't be typical. Nor has it one in a method in which the hop is shallow, with a filled level at its start or a counted saddle over the conduction edge or within 0.3 eV of it. A random sample of defects was repeated, across some tens of amorphous oxides of In or Sn with various other cations. Against the RPA at the same structures, 227 barriers differed by 14% of their mean in r²SCAN, 8% in HSE06, 7% in DD-PBE0 and 18% in HISS (root mean squares). On average r²SCAN's were 7% lower, and HISS's 7% higher. The following tests are of the same methods in amorphous In–Ga–Zn oxides, and not in this film. Converged again in cells eight times as large, in r²SCAN at the lower cutoff, 61 barriers moved by 0.10 eV (root mean square; 12% of their mean), and most where the defect rearranges the film widely. Nine more had saddles whose filled level lay over r²SCAN's conduction edge or within 0.3 eV of it, and at least four of those ionised. Even with their electrons kept at the defect, the nine fell by 25% on average (17% in HSE06 at those structures), and two by over 75%. Nothing that this method gives for defects in this film has been checked against measurements. Against six measured amorphous oxides with Sn or Mg, HSE06's gaps were on average 31% too narrow, and HISS's and DD-PBE0's 12 and 15% off (root mean squares). What follows is of the same method in oxides of In, Ga and Zn alone. We found no measured barrier or rate that is known to be this defect's, so these values are unchecked. Models of films' anneals and transistors' drift that were built on like calculations have missed their tests against measurements."], "members": [{"member": "cell 1, site 110 (In3Ga)", "r²SCAN": 1.48, "HSE06": 1.63, "DD-PBE0": 1.71, "HISS": 1.89, "HSE06, relaxed": 1.62}, {"member": "cell 1, site 132 (In2Mg)", "r²SCAN": 1.66, "HSE06": 1.67, "DD-PBE0": 1.69, "HISS": 1.76, "HSE06, relaxed": 1.66}, {"member": "cell 2, site 125 (In3)", "r²SCAN": 2.1, "HSE06": 1.89, "DD-PBE0": 1.83, "HISS": 1.76, "HSE06, relaxed": 1.89}, {"member": "cell 2, site 153 (Ga2Mg)", "r²SCAN": 0.48, "HSE06": 0.6, "DD-PBE0": 0.65, "HISS": 0.8, "HSE06, relaxed": 0.65}, {"member": "cell 3, site 107 (InGaMg)", "r²SCAN": 1.54, "HSE06": 1.48, "DD-PBE0": 1.47, "HISS": 1.52, "HSE06, relaxed": 1.49}, {"member": "cell 3, site 128 (In3Mg)", "r²SCAN": 1.08, "HSE06": 1.07, "DD-PBE0": 1.08, "HISS": 1.09, "HSE06, relaxed": 1.08}, {"member": "cell 4, site 106 (InGa2Mg)", "r²SCAN": 2.2, "HSE06": 2.17, "DD-PBE0": 2.18, "HISS": 2.24, "HSE06, relaxed": 2.14}, {"member": "cell 4, site 123 (In2GaMg)", "r²SCAN": 2.1, "HSE06": 2.19, "DD-PBE0": 2.25, "HISS": 2.4, "HSE06, relaxed": 2.19}, {"member": "cell 5, site 130 (In2GaMg)", "r²SCAN": 1.79, "HSE06": 1.9, "DD-PBE0": 1.95, "HISS": 2.07, "HSE06, relaxed": 1.89}, {"member": "cell 6, site 140 (In2Mg)", "r²SCAN": 1.2, "HSE06": 1.19, "DD-PBE0": 1.22, "HISS": 1.31, "HSE06, relaxed": 1.18}, {"member": "cell 6, site 144 (InGa2Mg)", "r²SCAN": 3.05, "HSE06": 3.05, "DD-PBE0": 3.12, "HISS": 3.3, "HSE06, relaxed": 3.05}], "agreement": {"margin": 0.05, "all methods": {"on_each_member's_sign": {"agree": 11, "disagree": 0}, "on_each_pair's_order": {"agree": 48, "disagree": 5, "too_close_to_tell": 2}}, "HSE06 against r²SCAN": {"on_each_member's_sign": {"agree": 11, "disagree": 0}, "on_each_pair's_order": {"agree": 50, "disagree": 1, "too_close_to_tell": 4}, "mean_difference": 0.0145, "mean_absolute_difference_as_percent_of_the_mean_size": 4.3, "mean_absolute_difference_in_changes_between_members_as_percent_of_their_mean_size": 14.7}, "DD-PBE0 against r²SCAN": {"on_each_member's_sign": {"agree": 11, "disagree": 0}, "on_each_pair's_order": {"agree": 50, "disagree": 3, "too_close_to_tell": 2}, "mean_difference": 0.0427, "mean_absolute_difference_as_percent_of_the_mean_size": 6.4, "mean_absolute_difference_in_changes_between_members_as_percent_of_their_mean_size": 20.2}, "HISS against r²SCAN": {"on_each_member's_sign": {"agree": 11, "disagree": 0}, "on_each_pair's_order": {"agree": 48, "disagree": 5, "too_close_to_tell": 2}, "mean_difference": 0.133, "mean_absolute_difference_as_percent_of_the_mean_size": 11.7, "mean_absolute_difference_in_changes_between_members_as_percent_of_their_mean_size": 30.7}, "HSE06, relaxed against r²SCAN": {"on_each_member's_sign": {"agree": 11, "disagree": 0}, "on_each_pair's_order": {"agree": 50, "disagree": 1, "too_close_to_tell": 4}, "mean_difference": 0.0145, "mean_absolute_difference_as_percent_of_the_mean_size": 4.5, "mean_absolute_difference_in_changes_between_members_as_percent_of_their_mean_size": 15.7}}}, {"quantity": "the energy of filling the same site's vacancy from H₂, from charge 0 to +1, for each H and with electrons at the conduction edge, in eV", "methods_and_checks": ["Plane-wave PAW DFT, in periodic amorphous cells of 52 to 72 metal atoms that a learned potential quenched and r²SCAN relaxed. r²SCAN found the structures, and the hybrids are single points there. DD-PBE0 has 1/ε∞ of exact exchange, and HISS is a double range-separated hybrid. \"HSE06, relaxed\" is no single point, but has each structure converged again in HSE06. At each charge DFT relaxed starting structures about the site, and for a full shell that stayed there a learned potential proposed more. The lowest form at the site was taken, which needn't be the lowest in the cell. Where hops were searched, it then settled, step by step, into any lower minimum that it reaches with its electrons kept, either over less than 0.2 eV or, if that minimum is no hop away, by a way no higher than its lowest hop. Values are for the settled form unless they say otherwise. Only forms with the H on metal were searched, and a hydroxyl beside trapped electrons may lie lower, as one did by 1.1 eV in r²SCAN in a cell of amorphous SnO₂. Further electrons count as the defect's if a metal within 4.2 Å of the H has a good share of them, so their trap may be a new bond beside it. Some starts at −1 moved metals, an O or the H by 1 to 3 Å to make room for one, and how fast such a form arises is unknown. The learned potential followed up only the first round of those starts, and only where that gave a new or lower form. A formation energy has the Fermi level at the conduction edge, counts O from ½O₂ and H from ½H₂ at rest, and has Kumagai and Oba's correction for a charge's images. A level (q/q′) is the Fermi level at which those charges tie. Levels are counted from the same method's conduction edge in the perfect cell, with its atoms at rest, so a negative one is in the gap and a positive one in the band. A site that has no such form, as one that traps nothing, has no value. A random sample of defects was repeated, across some tens of amorphous oxides of In or Sn with various other cations. From each method's conduction edge, 136 levels lay on average 0.53 eV higher in r²SCAN than in the RPA with G₀W₀'s edge, and 0.38 higher in HSE06 (20 and 14% of G₀W₀'s gap). DD-PBE0's and HISS's differed from the RPA's by 2 and 4% of it (root mean squares), though their gaps are 19 and 23% wider. None of those was a one-electron level, or that of a hydroxyl's own search. Shallow forms may ionise in a larger cell. Nothing that this method gives for defects in this film has been checked against measurements. Against six measured amorphous oxides with Sn or Mg, HSE06's gaps were on average 31% too narrow, and HISS's and DD-PBE0's 12 and 15% off (root mean squares). What follows is of the same method in oxides of In, Ga and Zn alone. We found no measured thermodynamic level or formation energy of this defect in an amorphous film, so those and their trends with composition are unchecked. In crystalline ZnO, r²SCAN makes H on an O site a shallow donor, as is observed. Five of hydrogen's harmonic wavenumbers in crystalline ZnO and In₂O₃ were 5.3% from measured ones in r²SCAN (root mean square, with the stretches' anharmonicity taken out), which just misses our bar of 5%. This defect's two were 8% low and 5% high. HSE06's gap of amorphous InGaZnO₄ is 21% under measured ones, and DD-PBE0's and HISS's are 8 to 9% over."], "members": [{"member": "cell 1, site 132 (In2Mg)", "r²SCAN": -0.1, "HSE06": 0.17, "DD-PBE0": 0.59, "HISS": 0.33, "HSE06, relaxed": 0.22}, {"member": "cell 2, site 125 (In3)", "r²SCAN": 0.46, "HSE06": 0.69, "DD-PBE0": 1.13, "HISS": 0.91, "HSE06, relaxed": 0.73}, {"member": "cell 2, site 153 (Ga2Mg)", "r²SCAN": 0.77, "HSE06": 1.03, "DD-PBE0": 1.51, "HISS": 1.37, "HSE06, relaxed": 1.02}, {"member": "cell 3, site 107 (InGaMg)", "r²SCAN": -0.12, "HSE06": 0.2, "DD-PBE0": 0.65, "HISS": 0.43, "HSE06, relaxed": 0.24}, {"member": "cell 3, site 128 (In3Mg)", "r²SCAN": -0.36, "HSE06": -0.07, "DD-PBE0": 0.37, "HISS": 0.1, "HSE06, relaxed": -0.02}, {"member": "cell 4, site 106 (InGa2Mg)", "r²SCAN": -0.14, "HSE06": 0.08, "DD-PBE0": 0.54, "HISS": 0.44, "HSE06, relaxed": 0.13}, {"member": "cell 4, site 123 (In2GaMg)", "r²SCAN": 0.18, "HSE06": 0.39, "DD-PBE0": 0.82, "HISS": 0.53, "HSE06, relaxed": 0.44}, {"member": "cell 5, site 130 (In2GaMg)", "r²SCAN": -0.25, "HSE06": -0.09, "DD-PBE0": 0.31, "HISS": 0.0, "HSE06, relaxed": -0.05}, {"member": "cell 5, site 78 (In3Mg)", "r²SCAN": -0.22, "HSE06": 0.0, "DD-PBE0": 0.41, "HISS": 0.1, "HSE06, relaxed": 0.04}, {"member": "cell 6, site 140 (In2Mg)", "r²SCAN": 0.18, "HSE06": 0.35, "DD-PBE0": 0.78, "HISS": 0.52, "HSE06, relaxed": 0.39}, {"member": "cell 6, site 144 (InGa2Mg)", "r²SCAN": -0.96, "HSE06": -0.72, "DD-PBE0": -0.33, "HISS": -0.66, "HSE06, relaxed": -0.69}], "agreement": {"margin": 0.05, "all methods": {"on_each_member's_sign": {"agree": 5, "disagree": 6}, "on_each_pair's_order": {"agree": 48, "disagree": 2, "too_close_to_tell": 5}}, "HSE06 against r²SCAN": {"on_each_member's_sign": {"agree": 7, "disagree": 3, "too_close_to_tell": 1}, "on_each_pair's_order": {"agree": 49, "disagree": 0, "too_close_to_tell": 6}, "mean_difference": 0.235, "mean_absolute_difference_as_percent_of_the_mean_size": 69.3, "mean_absolute_difference_in_changes_between_members_as_percent_of_their_mean_size": 11.1}, "DD-PBE0 against r²SCAN": {"on_each_member's_sign": {"agree": 5, "disagree": 6}, "on_each_pair's_order": {"agree": 48, "disagree": 1, "too_close_to_tell": 6}, "mean_difference": 0.667, "mean_absolute_difference_as_percent_of_the_mean_size": 196.3, "mean_absolute_difference_in_changes_between_members_as_percent_of_their_mean_size": 14.7}, "HISS against r²SCAN": {"on_each_member's_sign": {"agree": 5, "disagree": 5, "too_close_to_tell": 1}, "on_each_pair's_order": {"agree": 48, "disagree": 1, "too_close_to_tell": 6}, "mean_difference": 0.421, "mean_absolute_difference_as_percent_of_the_mean_size": 123.8, "mean_absolute_difference_in_changes_between_members_as_percent_of_their_mean_size": 27.7}, "HSE06, relaxed against r²SCAN": {"on_each_member's_sign": {"agree": 5, "disagree": 3, "too_close_to_tell": 3}, "on_each_pair's_order": {"agree": 49, "disagree": 0, "too_close_to_tell": 6}, "mean_difference": 0.274, "mean_absolute_difference_as_percent_of_the_mean_size": 80.5, "mean_absolute_difference_in_changes_between_members_as_percent_of_their_mean_size": 11.1}}}, {"quantity": "the energy of filling the same site's vacancy from H₂, from charge +2 to +1, for each H and with electrons at the conduction edge, in eV", "methods_and_checks": ["Plane-wave PAW DFT, in periodic amorphous cells of 52 to 72 metal atoms that a learned potential quenched and r²SCAN relaxed. r²SCAN found the structures, and the hybrids are single points there. DD-PBE0 has 1/ε∞ of exact exchange, and HISS is a double range-separated hybrid. \"HSE06, relaxed\" is no single point, but has each structure converged again in HSE06. At each charge DFT relaxed starting structures about the site, and for a full shell that stayed there a learned potential proposed more. The lowest form at the site was taken, which needn't be the lowest in the cell. Where hops were searched, it then settled, step by step, into any lower minimum that it reaches with its electrons kept, either over less than 0.2 eV or, if that minimum is no hop away, by a way no higher than its lowest hop. Values are for the settled form unless they say otherwise. Only forms with the H on metal were searched, and a hydroxyl beside trapped electrons may lie lower, as one did by 1.1 eV in r²SCAN in a cell of amorphous SnO₂. Further electrons count as the defect's if a metal within 4.2 Å of the H has a good share of them, so their trap may be a new bond beside it. Some starts at −1 moved metals, an O or the H by 1 to 3 Å to make room for one, and how fast such a form arises is unknown. The learned potential followed up only the first round of those starts, and only where that gave a new or lower form. A formation energy has the Fermi level at the conduction edge, counts O from ½O₂ and H from ½H₂ at rest, and has Kumagai and Oba's correction for a charge's images. A level (q/q′) is the Fermi level at which those charges tie. Levels are counted from the same method's conduction edge in the perfect cell, with its atoms at rest, so a negative one is in the gap and a positive one in the band. A site that has no such form, as one that traps nothing, has no value. A random sample of defects was repeated, across some tens of amorphous oxides of In or Sn with various other cations. From each method's conduction edge, 136 levels lay on average 0.53 eV higher in r²SCAN than in the RPA with G₀W₀'s edge, and 0.38 higher in HSE06 (20 and 14% of G₀W₀'s gap). DD-PBE0's and HISS's differed from the RPA's by 2 and 4% of it (root mean squares), though their gaps are 19 and 23% wider. None of those was a one-electron level, or that of a hydroxyl's own search. Shallow forms may ionise in a larger cell. Nothing that this method gives for defects in this film has been checked against measurements. Against six measured amorphous oxides with Sn or Mg, HSE06's gaps were on average 31% too narrow, and HISS's and DD-PBE0's 12 and 15% off (root mean squares). What follows is of the same method in oxides of In, Ga and Zn alone. We found no measured thermodynamic level or formation energy of this defect in an amorphous film, so those and their trends with composition are unchecked. In crystalline ZnO, r²SCAN makes H on an O site a shallow donor, as is observed. Five of hydrogen's harmonic wavenumbers in crystalline ZnO and In₂O₃ were 5.3% from measured ones in r²SCAN (root mean square, with the stretches' anharmonicity taken out), which just misses our bar of 5%. This defect's two were 8% low and 5% high. HSE06's gap of amorphous InGaZnO₄ is 21% under measured ones, and DD-PBE0's and HISS's are 8 to 9% over."], "members": [{"member": "cell 1, site 132 (In2Mg)", "r²SCAN": -0.52, "HSE06": -0.71, "DD-PBE0": -1.25, "HISS": -1.19, "HSE06, relaxed": -0.77}, {"member": "cell 2, site 125 (In3)", "r²SCAN": -1.11, "HSE06": -1.18, "DD-PBE0": -1.65, "HISS": -1.51, "HSE06, relaxed": -1.21}, {"member": "cell 2, site 153 (Ga2Mg)", "r²SCAN": -1.13, "HSE06": -1.19, "DD-PBE0": -1.71, "HISS": -1.69, "HSE06, relaxed": -1.25}, {"member": "cell 3, site 107 (InGaMg)", "r²SCAN": -0.54, "HSE06": -0.67, "DD-PBE0": -1.16, "HISS": -1.01, "HSE06, relaxed": -0.72}, {"member": "cell 3, site 128 (In3Mg)", "r²SCAN": -0.37, "HSE06": -0.55, "DD-PBE0": -1.08, "HISS": -0.97, "HSE06, relaxed": -0.55}, {"member": "cell 4, site 106 (InGa2Mg)", "r²SCAN": -0.11, "HSE06": -0.22, "DD-PBE0": -0.71, "HISS": -0.49, "HSE06, relaxed": -0.26}, {"member": "cell 4, site 123 (In2GaMg)", "r²SCAN": -1.0, "HSE06": -1.16, "DD-PBE0": -1.68, "HISS": -1.62, "HSE06, relaxed": -1.21}, {"member": "cell 5, site 130 (In2GaMg)", "r²SCAN": -0.23, "HSE06": -0.55, "DD-PBE0": -1.12, "HISS": -1.04, "HSE06, relaxed": -0.58}, {"member": "cell 5, site 78 (In3Mg)", "r²SCAN": -1.1, "HSE06": -1.35, "DD-PBE0": -1.92, "HISS": -1.93, "HSE06, relaxed": -1.35}, {"member": "cell 6, site 140 (In2Mg)", "r²SCAN": -1.7, "HSE06": -1.87, "DD-PBE0": -2.38, "HISS": -2.31, "HSE06, relaxed": -1.89}, {"member": "cell 6, site 144 (InGa2Mg)", "r²SCAN": -1.03, "HSE06": -1.16, "DD-PBE0": -1.69, "HISS": -1.67, "HSE06, relaxed": -1.18}], "agreement": {"margin": 0.05, "all methods": {"on_each_member's_sign": {"agree": 11, "disagree": 0}, "on_each_pair's_order": {"agree": 43, "disagree": 3, "too_close_to_tell": 9}}, "HSE06 against r²SCAN": {"on_each_member's_sign": {"agree": 11, "disagree": 0}, "on_each_pair's_order": {"agree": 45, "disagree": 0, "too_close_to_tell": 10}, "mean_difference": -0.161, "mean_absolute_difference_as_percent_of_the_mean_size": 20.0, "mean_absolute_difference_in_changes_between_members_as_percent_of_their_mean_size": 15.6}, "DD-PBE0 against r²SCAN": {"on_each_member's_sign": {"agree": 11, "disagree": 0}, "on_each_pair's_order": {"agree": 44, "disagree": 0, "too_close_to_tell": 11}, "mean_difference": -0.683, "mean_absolute_difference_as_percent_of_the_mean_size": 85.0, "mean_absolute_difference_in_changes_between_members_as_percent_of_their_mean_size": 21.4}, "HISS against r²SCAN": {"on_each_member's_sign": {"agree": 11, "disagree": 0}, "on_each_pair's_order": {"agree": 44, "disagree": 3, "too_close_to_tell": 8}, "mean_difference": -0.599, "mean_absolute_difference_as_percent_of_the_mean_size": 74.5, "mean_absolute_difference_in_changes_between_members_as_percent_of_their_mean_size": 30.3}, "HSE06, relaxed against r²SCAN": {"on_each_member's_sign": {"agree": 11, "disagree": 0}, "on_each_pair's_order": {"agree": 46, "disagree": 0, "too_close_to_tell": 9}, "mean_difference": -0.194, "mean_absolute_difference_as_percent_of_the_mean_size": 24.1, "mean_absolute_difference_in_changes_between_members_as_percent_of_their_mean_size": 14.3}}}]}